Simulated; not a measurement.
{"formula": "LiBeF3", "space_group": "C2/c", "property": "Bader charges", "method": {"name": "r²SCAN, with Bader's analysis of the density", "program": "our DFT code", "known_error": "In our tests on over 100 crystals, our DFT code's and VASP's mean charges of an element differed by 0.01 e in the median, and by about 0.3 e at most, in perchlorates, where our DFT code's match a calculation with all the electrons."}, "notes": ["A Bader charge is not an oxidation state: in a salt it's usually smaller, and in an alloy it also counts how the atoms share the space.", "Our own script averages the atoms' charges, and gives any maximum of the density on a bond between two like atoms of a non-metal or metalloid to those atoms.", "The remaining notes are on the crystal's structure and ground state.", "The gap of a halide in r²SCAN is typically 25 to 35% too narrow, by our tests."], "caution": "The crystal's structure or ground state is in some doubt; see the notes after the results.", "values": {"mean_charges_e": {"Li": 0.92, "Be": 1.79, "F": -0.9}, "mean_basin_volumes_Å3": {"Li": 3.0, "Be": 1.3, "F": 13.7}}, "structure": {"cell": {"a": 9.14, "b": 8.508, "c": 4.825, "beta": 104.59}, "sites": [["Li", "4e", 0, 0.0997, 0.25], ["Li", "4e", 0, 0.7426, 0.25], ["Be", "8f", 0.2016, 0.4111, 0.2763], ["F", "8f", 0.1242, 0.0919, 0.6423], ["F", "8f", 0.1237, 0.2648, 0.1327], ["F", "8f", 0.1489, 0.4468, 0.5596]], "relaxed_in": "r²SCAN", "starting_structure": "a calculated one from the Alexandria database"}, "ground_state": {"method": "r²SCAN", "program": "our DFT code", "energy_above_hull_meV_per_atom": 0, "magnetic_order": "none"}, "notes_on_the_results": {"notes": ["The remaining notes are on the crystal's structure and ground state.", "The crystal's relaxation moved far from the starting structure."]}, "run_times": {"this_property": ["Our DFT code, r²SCAN single point with Bader charges (20 atoms, 224 k-points): 7 s on 16 vCPUs (Intel Xeon)."]}}